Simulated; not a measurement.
{"formula": "ZrRhSb", "space_group": "F-43m", "property": "lattice thermal conductivity", "of": {"temperature_K": 600}, "method": {"name": "the phonons' Boltzmann equation with three-phonon, four-phonon and isotope scattering, and wave-like tunnelling between branches, on forces from r²SCAN", "program": "The DFT code, phono3py 4.13 and FourPhonon 1.3, with our own scripts for the force constants", "known_error": "In our test of r²SCAN near 300 K on 44 crystals that are bonded in three dimensions, it lay typically 13% above single crystals' measured values and 50% above polycrystals', and one in ten was off by a factor of 2."}, "notes": ["The crystal is taken as perfectly ordered, and any mixing of its elements on one kind of site, as in a solid solution, would usually lower the conductivity, and greatly if their masses differ widely.", "The conductivity is a mean over directions, for the perfect lattice as it is at 0 K, whether or not that survives to this temperature.", "The force constants were fitted to the forces in 78 randomly displaced supercells, with Born charges found by perturbation theory with r²SCAN.", "The strongest bonds set the cubic forces' share, which says little of a loosely held atom.", "The carriers' medians are weighted by the heat that each mode carries, and that of the free path needn't be the product of the other two. These medians follow whichever modes still carry the heat, so more scattering can raise them.", "Branches are counted from the lowest at each wavevector.", "The phonons' mesh has 4,913 wavevectors, and a listed mode's share of the heat is that of all its equivalent wavevectors together. The modes nearest Γ also stand for the longer waves that the mesh misses, so their shares, and those of the lowest frequencies, depend on the mesh.", "Tunnelling between branches is in the conductivity, and is left out of the shares of the heat and of the medians.", "The grains' walls are taken to scatter every phonon.", "Wavevectors q are in the reciprocal axes of the conventional cell.", "The values leave out spin–orbit coupling.", "The remaining notes are on the crystal's structure and ground state.", "The gap in r²SCAN is typically 20 to 30% too narrow, by our tests."], "structure": {"cell": {"a": 6.296}, "sites": [["Zr", "4a", 0, 0, 0], ["Rh", "4c", 0.25, 0.25, 0.25], ["Sb", "4b", 0.5, 0.5, 0.5]], "relaxed_in": "r²SCAN", "starting_structure": "a calculated one from the Materials Project"}, "values": {"conductivity_W_per_m_K": 9.4, "isotopically_pure_conductivity_W_per_m_K": 9.6, "conductivity_in_100_nm_grains_W_per_m_K": 6.7, "frequency_below_which_heat_is_carried_in_100_nm_grains_cm-1": {"50%": 100, "90%": 166}, "percent_of_heat_by_the_lowest_three_branches_in_100_nm_grains": 83, "lattice_thermal_diffusivity_mm2_per_s": 4.8, "isochoric_heat_capacity_MJ_per_m3_K": 1.96, "heat_carriers": {"median_free_path_nm": 29, "median_speed_km_per_s": 2.7, "median_lifetime_ps": 8.4, "percent_of_heat_capacity_that_carries_half_the_heat": 3.5}, "frequency_below_which_heat_is_carried_cm-1": {"50%": 86, "90%": 160}, "percent_of_heat_by_frequency_cm-1": {"0 to 20": 7, "20 to 40": 12, "40 to 60": 13, "60 to 80": 14, "80 to 100": 14, "100 to 120": 13, "120 to 140": 11, "140 to 160": 6, "160 to 180": 6, "over 180": 4}, "percent_of_heat_by_branch": {"1": 25, "2": 25, "3": 37, "4": 5, "5": 3, "6": 3, "7 to 9": 2}, "modes_that_carry_the_most_heat": [{"branch": 3, "at": "q = (1/17, 1/17, 1/17)", "equivalent_wavevectors": 8, "frequency_cm-1": 29, "speed_km_per_s": 5.3, "lifetime_ps": 58, "percent_of_heat": 3.4}, {"branch": 3, "at": "q = (3/17, 1/17, 1/17)", "equivalent_wavevectors": 24, "frequency_cm-1": 54, "speed_km_per_s": 5.1, "lifetime_ps": 26, "percent_of_heat": 3.0}, {"branch": 3, "at": "q = (2/17, 0, 0)", "equivalent_wavevectors": 6, "frequency_cm-1": 33, "speed_km_per_s": 5.2, "lifetime_ps": 54, "percent_of_heat": 2.2}, {"branch": 1, "at": "q = (1/17, 1/17, 1/17)", "equivalent_wavevectors": 8, "frequency_cm-1": 15, "speed_km_per_s": 2.8, "lifetime_ps": 130, "percent_of_heat": 2.1}, {"branch": 2, "at": "q = (1/17, 1/17, 1/17)", "equivalent_wavevectors": 8, "frequency_cm-1": 15, "speed_km_per_s": 2.8, "lifetime_ps": 130, "percent_of_heat": 2.1}, {"branch": 3, "at": "q = (2/17, 2/17, 0)", "equivalent_wavevectors": 12, "frequency_cm-1": 47, "speed_km_per_s": 5.2, "lifetime_ps": 23, "percent_of_heat": 1.5}, {"branch": 1, "at": "q = (2/17, 0, 0)", "equivalent_wavevectors": 6, "frequency_cm-1": 18, "speed_km_per_s": 2.9, "lifetime_ps": 110, "percent_of_heat": 1.3}, {"branch": 2, "at": "q = (2/17, 0, 0)", "equivalent_wavevectors": 6, "frequency_cm-1": 18, "speed_km_per_s": 2.9, "lifetime_ps": 110, "percent_of_heat": 1.3}], "heat_capacity_weighted_anharmonic_linewidth_percent_of_frequency": 0.72, "cubic_forces_at_classical_thermal_displacements_percent_of_harmonic": 18, "four_phonon_percent_of_heat_carrying_phonons_scattering": 11, "tunnelling_percent_of_conductivity": 1}, "ground_state": {"method": "r²SCAN", "program": "dft", "energy_above_hull_meV_per_atom": 0, "magnetic_order": "none"}, "notes_on_the_results": {"notes": ["The conductivity would be 16% higher without four-phonon scattering, and 2% lower in the relaxation-time approximation.", "Our own correction for the longest sound waves, which phono3py's mesh samples poorly, gives 6% of the conductivity.", "By the fitted force constants, the lowest optical mode at Γ is 184 cm⁻¹, with 61% of its kinetic energy on Sb, 20% on Zr and 18% on Rh; and the lowest mode of the waves that double the cell, at L, is 103 cm⁻¹, moving the atoms mostly across the wavevector, with 48% of its kinetic energy on Rh, 37% on Sb and 15% on Zr. A mode can be low because its atoms are heavy, so these shares needn't show which atom is held most loosely.", "A separate calculation of its harmonic spectrum, by frozen waves, found no imaginary mode at its own wavevectors."]}, "run_times": {"this_property": ["Drawing of randomly displaced supercells: 1 s on 4 vCPUs (Intel Xeon).", "r²SCAN single point, 74 runs: from 15 s (18 atoms, 18 k-points) to 36 s (24 atoms, 24 k-points) on 4 vCPUs (AMD EPYC), summing to 28 min.", "r²SCAN single point, 8 runs (30 atoms): from 10 s (18 k-points) to 24 s (36 k-points) on 16 vCPUs (AMD EPYC), summing to 2.1 min.", "r²SCAN DFPT permittivity and Born charges with their ground state (3 atoms, 6×6×6 k-mesh, further k-points of its own for the field's response): 10 s on 4 vCPUs (AMD EPYC).", "phono3py and FourPhonon, phonon Boltzmann transport with three-phonon scattering and randomly sampled four-phonon processes, after a fit of force constants to given forces (3 atoms, 4,913 three-phonon q-points): 86 s on 16 vCPUs (AMD EPYC).", "Together these used 2.8 vCPU-hours."]}}